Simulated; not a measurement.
{"formula": "Ni2RhCu5", "space_group": "Pbam", "property": "orbital make-up of the electronic states", "method": {"name": "r²SCAN, with Löwdin's projections of the states", "program": "our DFT code", "known_error": "In our tests on 61 crystals, our DFT code and VASP agreed within 0.05 eV on a centre and 1 point on a share nine times in ten, but another choice of orbitals often changes a share by 10 to 60% of itself, and typically moves a centre by 0.1 eV, or by 0.3 for an early metal's d and 0.7 for a metal's p."}, "notes": ["Our DFT code projects the states on free atoms' orbitals, made orthogonal by Löwdin's method, and our own script averages over energy, so counts and shares are approximate.", "A shell's centre is the mean energy of the middle 80% of its filled states, over all its element's atoms, and its marks are the means around their 10% and 90% points. Its count includes its share of the bonds, so a formally empty shell has one too.", "Energies are from the Fermi level, and states are counted down to −12 eV. A shell may have gaps between its marks, so its centre is a mean and needn't be a level. Weight in a distant band can pull a mark far out, and the centre too.", "Densities of states are of both spins, and are converged to about 5%, except beside narrow peaks and in dips. Those at the Fermi level are averaged over about 0.1 eV, so beside a steep edge they take in its tail.", "The rest of the states lies in shells that aren't named, such as most elements' outer s, or in no orbital, as between the atoms. Most metals' empty p shells aren't projected on, so their neighbours' counts and shares take in part of that weight."], "values": {"filled_shells": {"Ni 3d": {"electrons_per_atom": 8.9, "centre_eV": -1.39, "lower_mark_eV": -3.6, "upper_mark_eV": -0.3}, "Rh 4d": {"electrons_per_atom": 8.5, "centre_eV": -2.63, "lower_mark_eV": -4.9, "upper_mark_eV": -0.3}, "Cu 3d": {"electrons_per_atom": 9.8, "centre_eV": -2.88, "lower_mark_eV": -4.4, "upper_mark_eV": -1.3}}, "states_at_the_fermi_level_per_eV_per_atom": 0.67, "mean_states_per_eV_per_atom_in_ranges_from_the_fermi_level": {"−1.5 to 0 eV": 1.72, "−0.3 to 0 eV": 1.15, "0 to 0.3 eV": 0.55, "0 to 1.5 eV": 0.38}, "shares_at_the_fermi_level_percent": {"Ni 3d": 42, "Rh 4d": 29, "Cu 3d": 16, "the rest": 14}, "states_at_the_fermi_level_per_eV_per_atom_of_its_element": {"Ni 3d": 1.12, "Rh 4d": 1.55, "Cu 3d": 0.17}}, "structure": {"cell": {"a": 5.084, "b": 10.14, "c": 3.57}, "sites": [["Ni", "4g", 0.2482, 0.1252, 0], ["Rh", "2b", 0, 0, 0.5], ["Cu", "2d", 0, 0.5, 0.5], ["Cu", "4g", 0.2424, 0.3714, 0], ["Cu", "4h", 0.002, 0.7485, 0.5]], "relaxed_in": "r²SCAN", "starting_structure": "a calculated one from the Alexandria database"}, "ground_state": {"method": "r²SCAN", "program": "our DFT code", "energy_above_hull_meV_per_atom": 54, "magnetic_order": "none"}, "notes_on_the_results": {"notes": ["Within 1.5 eV of the Fermi level the density of states, per eV and atom and averaged over about 0.1 eV, is highest (2.83) at −0.95 eV. It stays above half of that from −1.43 to −0.23 eV. Within 1.5 eV of the Fermi level it is lowest (0.24) at +1.15 eV."]}, "run_times": {"this_property": ["Our DFT code, r²SCAN single point with density of states (16 atoms, 280 k-points, 1,638-point k-mesh for the density of states): 71 s on 16 vCPUs (Intel Xeon)."]}}